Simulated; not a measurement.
{"formula": "Ba2Ca3Ga2", "space_group": "C2/m", "property": "relaxed structure and formation energy", "method": {"name": "r²SCAN", "program": "dft", "known_error": "On alloys and other crystals with few anions or none in our tests, it missed measured formation enthalpies by 0.05 eV per atom and volumes by 1.5% on average. Its competing phases and elements may have used any of our builds. Put on one zero, their energies agreed within 0.13 meV per atom in nine of ten, but about one magnetic run in fifty ended in another state."}, "notes": ["A learned potential took the relaxation's first steps, and DFT finished it. No distortion of lower symmetry was looked for, except any that an order of spins or orbitals brings, so the crystal may be unstable against one.", "The hull is built from a list of measured and predicted phases of these elements, in the same method. Most of those were relaxed by a learned potential and then loosely by DFT, which in a few left the potential's cell as it was.", "A label such as Ca1 counts that element's sites, in the structure's order.", "The formation energy is relative to bcc Ba, fcc Ca and α-Ga.", "Our list of phases has no other structure of this formula, so none was compared."], "caution": "Some of these results are doubtful; see the notes after them.", "structure": {"cell": {"a": 12.312, "b": 5.194, "c": 8.705, "beta": 110.38}, "sites": [["Ba", "4i", 0.3595, 0, 0.1991], ["Ca", "2a", 0, 0, 0], ["Ca", "4i", 0.141, 0, 0.4361], ["Ga", "4i", 0.3484, 0, 0.7821]], "relaxed_in": "r²SCAN", "before_relaxation": {"source": "a calculated one from the Alexandria database", "space_group": "C2/m", "cell": {"a": 12.046, "b": 5.185, "c": 8.941, "beta": 110.42}, "sites": [["Ba", "4i", 0.3616, 0, 0.2031], ["Ca", "2a", 0, 0, 0], ["Ca", "4i", 0.1397, 0, 0.4327], ["Ga", "4i", 0.3442, 0, 0.7827]]}}, "values": {"formation_energy_eV_per_atom": -0.277, "energy_above_hull_meV_per_atom": 57, "cohesive_energy_eV_per_atom": 2.56, "band_gap_eV": 0.0, "states_at_fermi_level_per_eV_per_atom": 0.27, "unenhanced_sommerfeld_coefficient_mJ_per_K2_per_mol_of_atoms": 0.64, "density_g_per_cm3": 3.4, "volume_Å3_per_atom": 37.27, "magnetic_order": "antiferromagnetic", "kind_of_order_is_decided_in_this_method": true, "net_moment_μB_per_formula_unit": 0.0, "dimensions_of_bonding": 3, "is_polar": false, "nearest_neighbours_Å": {"Ca–Ga": 3.2, "Ba–Ga": 3.54}, "neighbours": {"Ba": "4 Ga (1 at 3.54, 1 at 3.58 and 2 at 3.69 Å), 8 Ca at 3.85 to 4.25 Å and 2 Ba at 4.42 Å", "Ca1": "4 Ga at 3.37 Å, 2 Ca at 3.58 Å and 6 Ba (4 at 3.85 and 2 at 4.15 Å)", "Ca2": "3 Ga (1 at 3.20 and 2 at 3.25 Å), 4 Ca (1 at 3.58, 2 at 3.62 and 1 at 4.00 Å) and 5 Ba (1 at 3.92, 2 at 4.10 and 2 at 4.25 Å) [distorted cuboctahedron]", "Ga": "5 Ca (1 at 3.20, 2 at 3.25 and 2 at 3.37 Å) and 4 Ba (1 at 3.54, 1 at 3.58 and 2 at 3.69 Å)"}, "energy_above_that_mixture_meV_per_atom": 57}, "notes_on_the_results": {"notes": ["The states at the Fermi level are averaged over about 0.1 eV. Its bands overlap so little that this average may be what gives it most of them, so they and the Sommerfeld coefficient are only rough.", "DFT often gives a metal weak moments that the real one lacks, so this one's may not be real.", "It has no gap, as the valence and conduction bands overlap, by at least 0.09 eV."]}, "run_times": {"relaxation_and_ground_state": ["The learned potential PET-MAD, first guess at the structure, which DFT may not use (7 atoms): 11 s on 4 vCPUs (Intel Xeon).", "r²SCAN single point, 5 runs (7 atoms): from 9 s (120 k-points, light settings) to 51 s (120 k-points, spin-polarised, light settings) on 4 vCPUs (AMD EPYC), summing to 2.3 min.", "r²SCAN single point, 12 runs (spin-polarised, light settings): from 13 s (7 atoms, 162 k-points) to 22 s (14 atoms, 60 k-points) on 16 vCPUs (AMD EPYC), summing to 3.6 min.", "r²SCAN relaxation, 3 runs (7 atoms, spin-polarised): from 35 s (180 k-points, 7 steps) to 2.8 min (400 k-points, 9 steps) on 16 vCPUs (AMD EPYC), summing to 4.2 min.", "r²SCAN single point with band energies, 3 runs (7 atoms, 400 k-points, spin-polarised): from 52 s (bands at 59 k-points) to 61 s (bands at 282 k-points) on 16 vCPUs (AMD EPYC), summing to 2.8 min.", "Together these used 3.0 vCPU-hours."]}}